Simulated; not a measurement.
{"formula": "Mo3SeCl7", "space_group": "Cm", "property": "band gap", "method": {"name": "HSE06, without phonons or spin–orbit coupling", "program": "dft", "known_error": "In our one test on a magnet of a 4d or 5d metal HSE06's gap was about 2 eV wider than the measured one, and in 44 magnetic insulators of 3d metals it missed by 0.7 eV on average."}, "notes": ["Whether the gap is direct is judged in the zone of the magnetic cell, which is twice as large as the crystal's primitive cell and folds its bands.", "An atomic sphere holds only a third to three quarters of a 4d or 5d ion's spin.", "The remaining notes are on the crystal's structure and ground state.", "r²SCAN+U+rVV10 can choose the wrong magnetic order, or give one to a crystal that really has none."], "caution": "The crystal's structure or ground state is in some doubt; see the notes after the results.", "values": {"band_gap_eV": 2.19, "gap_type": "indirect, but nearly direct", "least_direct_gap_eV": 2.2, "sizes_of_the_largest_moments_within_atomic_spheres_μB": {"Mo": 1.88}}, "structure": {"cell": {"a": 12.433, "b": 6.778, "c": 8.576, "beta": 135.34}, "sites": [["Mo", "2a", 0, 0, 0], ["Mo", "4b", 0.2442, 0.2096, 0.0066], ["Se", "2a", 0.0166, 0, 0.717], ["Cl", "2a", 0.4607, 0, 0.272], ["Cl", "2a", 0.5686, 0, 0.794], ["Cl", "2a", 0.9403, 0, 0.2313], ["Cl", "4b", 0.203, 0.2445, 0.2473], ["Cl", "4b", 0.3001, 0.2425, 0.7821]], "relaxed_in": "r²SCAN+U+rVV10 (U = 2.7 eV on Mo)", "starting_structure": "a calculated one from the Alexandria database"}, "ground_state": {"method": "r²SCAN+U+rVV10", "program": "dft", "energy_above_hull_meV_per_atom": 165, "band_gap_eV": 2.55, "magnetic_order": "antiferromagnetic"}, "notes_on_the_results": {"notes": ["The remaining notes are on the crystal's structure and ground state.", "The crystal's relaxation moved far from the starting structure.", "Started from a learned potential's guess instead, DFT relaxes the crystal into another form, with space group Cm and 24.34 Å³ per atom, which is 151 meV per atom lower.", "Another structure of this formula, one from Alexandria in space group Cm too but with its atoms arranged differently, lies 151 meV per atom below the crystal.", "The gap in r²SCAN+U+rVV10 may be too narrow, but a U on Mo or W can also open a gap in a crystal that is really a metal."]}, "run_times": {"this_property": ["HSE06 single point with band energies, 2 runs (22 atoms, 3×3×3 k-mesh, bands at 10 k-points, spin-polarised): 1.8 to 2.0 min each on 32 vCPUs (Intel Xeon).", "PBEsol+U single point, 2 runs (22 atoms, 8 k-points, spin-polarised): 17 to 22 s each on 4 vCPUs (Intel Xeon).", "PBEsol+U search for the lowest filling of the orbitals (22 atoms, 8 k-points, spin-polarised, light settings): 11 min on 4 vCPUs (Intel Xeon).", "Together these used 2.8 vCPU-hours."]}}